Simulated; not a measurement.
{"formula": "Ca2MgGa2", "space_group": "C2/m", "property": "plasma frequency and Fermi velocity", "method": {"name": "r²SCAN", "program": "The DFT code and BoltzTraP2 26.3.1", "known_error": "In our tests on 28 metals, its plasma frequencies missed the measured ones by 13% in the median and were mostly too high, most of all in the magnets Fe and FeSn, at 1.7 and 2.6 times the measured."}, "notes": ["BoltzTraP2 interpolated the bands from 1782 irreducible k-points. The sums over the Fermi surface are at 300 K, without spin–orbit coupling. The plasma frequency is Drude's, unscreened. All electrons are taken to have one mean free path λ, which isn't calculated. Correlations that make electrons heavier are left out."], "values": {"plasma_frequency_eV": 3.64, "rms_fermi_velocity_1e5_m_per_s": 4.41, "resistivity_times_mean_free_path_1e-16_ohm_m2": 17.7, "lowest_plasma_frequency_eV": 3.06, "highest_plasma_frequency_eV": 4.14, "resistivity_times_mean_free_path_along_best_axis_1e-16_ohm_m2": 13.5, "resistivity_times_mean_free_path_along_worst_axis_1e-16_ohm_m2": 25.1}, "structure": {"cell": {"a": 11.657, "b": 4.514, "c": 10.967, "beta": 118.7}, "sites": [["Ca", "4i", 0.0094, 0, 0.1819], ["Ca", "4i", 0.1834, 0, 0.6038], ["Mg", "4i", 0.2777, 0, 0.1263], ["Ga", "4i", 0.3757, 0, 0.932], ["Ga", "4i", 0.4839, 0, 0.6092]], "relaxed_in": "r²SCAN", "starting_structure": "a calculated one from the Alexandria database"}, "ground_state": {"method": "r²SCAN", "program": "dft", "energy_above_hull_meV_per_atom": 23, "magnetic_order": "none"}, "notes_on_the_results": {"notes": ["The plasma frequency is 4.14 eV along b, 3.63 at 7° from a and 3.06 at 7° from the normal to the ab plane, with a root mean square of 3.64. On their own k-mesh, these sums have 0.66 states per eV and atom at the Fermi level.", "The resistivity times λ is 13.5 × 10⁻¹⁶ Ω m² along b, 18.0 at 17° from a and 25.1 at 17° from the normal to the ab plane, with a harmonic mean of 17.7."]}, "run_times": {"this_property": ["r²SCAN single point with band energies, 7 runs (10 atoms, 200 k-points): from 11 s (bands at 88 k-points) to 43 s (bands at 1,782 k-points) on 16 vCPUs (AMD EPYC), summing to 2.6 min.", "BoltzTraP2, band interpolation and Boltzmann transport, 4 runs (10 atoms, 6 bands): from 3 s (88 irreducible k-points) to 20 s (1,782 irreducible k-points) on 4 vCPUs (AMD EPYC), summing to 33 s.", "Together these used 44 vCPU-minutes."]}}